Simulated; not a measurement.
{"formula": "ScAlO3", "space_group": "Pnma", "property": "doping limits", "method": {"name": "r²SCAN supercells of the charged native defects, at one k-point, corrected for their size, and set against HSE06's band edges", "program": "VASP 6.6.1, with our DFT code for the band edges and the permittivity, and pydefect 0.10.1 for the correction", "known_error": "Where two crystals' limits differed by 0.75 eV or more, the one with the lower value had reached the higher measured carrier density in 26 of 26 p-type pairs, mostly against three oxides, and 36 of 47 n-type ones, and in wide gaps the limits can be too hopeful by 0.7 eV or more."}, "notes": ["The limits are from vacancies of Sc, Al and O; interstitial Sc, Al and O; the antisites O on Sc, O on Al, Sc on O and Al on O. Net charges are in brackets, with any spin. With its electrons paired, each is taken at its usual charges, or, if it has none, at growing charges of both signs, up to one that is too great for it, and beyond 4 only as far as its ions' full charges lead. Unpaired electrons are tried where one of those states has a level for them. A listed state needn't be the defect's stable one anywhere in the gap, and at a high charge may include carriers that the host traps beside it. The supercell has 80 atoms, and its images lie 9.9 Å apart. There, at one mean-value k-point, away from Γ, VASP relaxed 97 defect structures with PBEsol, and then, with r²SCAN, each defect's best at each charge that it held. A relaxation stops, often at its first step in the second functional, once it is predicted to gain under 4 meV more in the first or 8 meV in the second, and that gain is counted. One that runs out of steps may have up to 50 meV left. The size correction (after Kumagai and Oba) uses a static permittivity of 16 to 20 by axis.", "A limit is the Fermi level at which the first of these native defects costs nothing, and says nothing of whether a dopant dissolves or is shallow.", "The remaining notes are on the crystal's structure and ground state.", "The gap in r²SCAN is typically 20 to 30% too narrow, by our tests."], "caution": "Some of these results are doubtful; see the notes after them.", "structure": {"cell": {"a": 5.223, "b": 7.211, "c": 4.929}, "sites": [["Sc", "4c", 0.0695, 0.25, 0.4784], ["Al", "4a", 0, 0, 0], ["O", "4c", 0.4555, 0.25, 0.6208], ["O", "8d", 0.1947, 0.5617, 0.6915]], "relaxed_in": "r²SCAN", "starting_structure": "a measured one from the Crystallography Open Database"}, "values": {"host_band_gap_eV": 6.57, "p_type_limit_above_valence_band_eV": 0.73, "n_type_limit_below_conduction_band_eV": 1.07, "growth_for_these_limits": "the best for each doping"}, "ground_state": {"method": "r²SCAN", "program": "our DFT code", "energy_above_hull_meV_per_atom": 15, "magnetic_order": "none"}, "notes_on_the_results": {"notes": ["Aligned by the mean electrostatic potential, HSE06's valence-band top lies 0.77 eV below r²SCAN's, and its conduction-band bottom 0.59 eV above r²SCAN's, whose gap is 5.22 eV with the supercell's settings. The chemical potentials are bounded by the crystal's competing phases, calculated in our DFT code with r²SCAN at 0 K, and by O₂ at 1000 K and 1 bar, with free energies from CODATA and the NIST-JANAF tables. Any lower form of its own formula is ignored. These energies put the crystal 15 meV per atom above its competing phases of other formulas, which is within the functional's error, so it is taken as level with them, which narrows the chemical potentials' range or fixes them.", "p-type limit: 0.73 eV, counted from the valence-band top into the gap. With the Fermi level there, the O vacancy (2+) costs nothing. This is with chemical potentials, counted from the elements at 0 K, of −8.00 eV for Sc, −6.62 eV for Al and −1.10 eV for O, in equilibrium with O₂ gas at 1000 K and 1 bar, solid Al₂O₃ from the Materials Project and solid Sc₃AlO₆ from Alexandria.", "In that growth, with the Fermi level at the valence-band top, the formation energies, in the order in which the donors would pin it, are −1.45 eV for the O vacancy (2+), −1.12 eV for Al on O (5+), −0.17 eV for interstitial Al (3+), 0.04 eV for Sc on O (5+), 1.96 eV for Al on O (4+, spin 1/2), 3.23 eV for Sc on O (4+, spin 1/2), 2.44 eV for interstitial Sc (3+), 4.26 eV for Al on O (3+), 1.87 eV for the O vacancy (+, spin 1/2), 4.56 eV for interstitial Al (2+, spin 1/2), 7.04 eV for Sc on O (3+), 5.57 eV for O on Sc (2+, spin 1/2), 6.09 eV for interstitial Sc (2+, spin 1/2), 6.35 eV for O on Al (2+, spin 1/2), 9.07 eV for Al on O (2+, spin 1/2), 10.90 eV for Sc on O (2+, spin 1/2), 5.79 eV for O on Sc (+, spin 1), 7.34 eV for O on Al (+), 13.84 eV for Al on O (+) and 15.47 eV for Sc on O (+). Around the O vacancy (2+), its 2 nearest Al (at first 1.89 Å away) move about 0.25 Å outwards, and its nearest Sc (at first 2.11 Å away) moves about 0.2 Å outwards.", "n-type limit: 1.07 eV, counted from the conduction-band bottom into the gap. With the Fermi level there, the Sc vacancy (3−) costs nothing. This is with chemical potentials, counted from the elements at 0 K, of −1.51 eV for Sc, −0.14 eV for Al and −5.42 eV for O, in equilibrium with solid Al₂O₃ from the Materials Project, solid Sc₃AlO₆ from Alexandria and solid ScAl₃ from the Materials Project. The limit depends on how stable solid Sc₃AlO₆ really is, for which only a predicted structure was used.", "In that growth, with the Fermi level at the conduction-band bottom, the formation energies, in the order in which the acceptors would pin it, are −3.22 eV for the Sc vacancy (3−), −2.94 eV for the Al vacancy (3−), 1.03 eV for O on Sc (5−), 1.94 eV for O on Al (5−), 1.50 eV for the Sc vacancy (2−, spin 1/2), 3.43 eV for O on Sc (4−, spin 1/2), 4.20 eV for O on Al (4−, spin 1/2), 2.23 eV for the Al vacancy (2−, spin 1/2), 2.59 eV for interstitial O (2−), 5.02 eV for O on Sc (3−), 5.14 eV for O on Al (3−), 7.21 eV for Al on O (3−), 9.42 eV for Sc on O (3−), 7.38 eV for Al on O (2−, spin 1/2), 8.10 eV for O on Sc (2−, spin 1/2), 8.40 eV for Sc on O (2−, spin 1/2), 9.34 eV for O on Al (2−, spin 1/2), 6.05 eV for interstitial O (−, spin 1/2), 7.18 eV for Al on O (−), 9.03 eV for Sc on O (−, spin 1), 12.45 eV for O on Sc (−) and 14.08 eV for O on Al (−). Where a defect costs more at a greater charge, by these energies it never takes that charge with the Fermi level in the gap. For a lower form of O on Al (5−) there is only a rough estimate from PBEsol, by which it would pin the Fermi level later. Around the Sc vacancy (3−), its 6 nearest O (at first 2.06 to 2.31 Å away) move about 0.15 Å outwards.", "HSE06 often falls short in a gap this wide. DD-RSH-CAM, a hybrid whose exact exchange follows the crystal's screening in r²SCAN, puts the band edges 8.2 eV apart, by our DFT code and without spin–orbit coupling. In oxides that is often 0.5 eV or more too wide. With its edges in place of HSE06's, the same defects would give a p-type limit of 1.56 eV and an n-type limit of 1.90 eV. In our tests on four oxides and nitrides, published n-type limits lay within about 0.2 eV of DD-RSH-CAM's, and three p-type ones between the two hybrids'.", "O on Sc (3+) and O on Al (3+) are left out, since each doesn't hold that charge here, and takes electrons from the valence band or from distant atoms. Whether a defect holds a charge was tested only in PBEsol or r²SCAN, so a state that is left out might be held with the Fermi level between r²SCAN's band edge and HSE06's. The p-type limit lies beyond r²SCAN's own band edge, so such a state could pin the Fermi level sooner."]}, "run_times": {"this_property": ["Our DFT code, r²SCAN single point (20 atoms, 72 k-points): 7 s on 4 vCPUs (AMD EPYC).", "Our DFT code, HSE06 single point with band energies (20 atoms, 36 k-points, bands at 4 k-points): 47 s on 16 vCPUs (AMD EPYC).", "Our DFT code, r²SCAN single point with band energies (20 atoms, 96 k-points, bands at 4 k-points): 13 s on 4 vCPUs (AMD EPYC).", "Our DFT code, r²SCAN DFPT Γ-point phonons, permittivity and Born charges with their ground state (20 atoms, 72 k-points, further k-points of its own for the field's response): 28 s on 16 vCPUs (AMD EPYC).", "pydefect, finite-size charge corrections, 141 runs: 2 to 4 s each on 4 vCPUs, summing to 5.1 min.", "Our DFT code, r²SCAN DFPT permittivity and Born charges with their ground state (20 atoms, 72 k-points, further k-points of its own for the field's response): 7 s on 16 vCPUs (AMD EPYC).", "Our DFT code, RPA@r²SCAN dielectric matrix at one q-point with its ground state (20 atoms, 4 k-points, 774 empty bands, 150 eV screening cutoff): 13 s on 16 vCPUs (AMD EPYC).", "Our DFT code, DD-RSH-CAM single point (20 atoms, 36 k-points): 30 s on 16 vCPUs (AMD EPYC).", "Our DFT code, DD-RSH-CAM's screened stand-in single point with band energies (20 atoms, 36 k-points, bands at 4 k-points): 59 s on 16 vCPUs (AMD EPYC).", "Its runs, timed or not, include those on the perfect crystal, and any on an element, but not those behind its hull of competing phases."]}}